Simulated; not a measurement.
{"formula": "CoTi2S4", "space_group": "C2/m", "property": "magnetocrystalline anisotropy and orbital moments", "method": {"name": "r²SCAN with spin–orbit coupling, in the projected form, by second variation, summed by tetrahedra", "program": "dft", "known_error": "On 20 ferromagnetic metals in our tests, given their measured structures and orders, it had the measured easy direction for 16 and the anisotropy constant within a factor of two for 10, but another order can reverse its sign. r²SCAN has no unique form for spins that can tilt. On 60 random magnets with small cells, in the DFT code but with smearing, older PAW data and coarser k-meshes, the spin–orbit part in its multicollinear form, which we trust less, differed from the projected form's by a median of 21%, and had the other sign for 6. In the projected form, second variation came within 10% of self-consistent runs for 56 of the 58 of those that had both."}, "notes": ["The anisotropy is for 0 K, and includes the dipolar energy. We haven't tested the orbital moments against measurements.", "The remaining notes are on the crystal's structure and ground state.", "Without a U, r²SCAN can turn an insulating sulfide or selenide with moments into a metal, as r²SCAN did GaV₄S₈ in our tests, though most such metals had no gap in HSE06 either.", "r²SCAN can give a metal moments that are too large, or that the real one lacks, and can choose the wrong order."], "values": {"anisotropy_constant_MJ_per_m3": 0.21, "anisotropy_energy_meV_per_magnetic_atom": 0.15, "easy_axis": "[1 0.06 0.97]", "hard_axis": "[−0.01 1 −0.29]", "direction_is_clear_of_the_k_point_error": true, "orbital_moments_μB": {"spins along [1 0.06 0.97]": {"Co": 0.076}, "spins along [0 0.84 1]": {"Co": 0.067}}}, "structure": {"cell": {"a": 12.761, "b": 3.414, "c": 5.905, "beta": 117.48}, "sites": [["Co", "2a", 0, 0, 0], ["Ti", "4i", 0.254, 0, 0.2432], ["S", "4i", 0.1194, 0, 0.7906], ["S", "4i", 0.375, 0, 0.7107]], "relaxed_in": "r²SCAN", "starting_structure": "a calculated one from the Materials Project"}, "ground_state": {"method": "r²SCAN", "program": "dft", "energy_above_hull_meV_per_atom": 0, "magnetic_order": "antiferromagnetic"}, "notes_on_the_results": {"notes": ["In the calculated order, spins are opposed in all of the Co–Co pairs at 3.41 Å. The real crystal's pattern can be another.", "Spin–orbit coupling is added to the collinear state by second variation. In r²SCAN the spin moments within atomic spheres are Co ±1.76, Ti ±0.05 μB.", "The easiest direction is [1 0.06 0.97]. Spins along [0 0.84 1] cost 0.150 meV per magnetic atom more, and along [−0.01 1 −0.29], the hardest, 0.174. The barrier between the first two is K = 0.211 MJ/m³, to within about 0.001 from the k-points and how they are summed. The order has less symmetry than the crystal, and this is for the domain whose spins are reversed by the shortest step along [110] and kept by that along [1 −1 0].", "In meV per magnetic atom, the energy along [0 0.84 1] less that along [1 0.06 0.97] is made of +0.151 from spin–orbit coupling in second variation with smearing, −0.001 from removing the smearing and +0.000 from the dipolar fields between the atoms (without a sample's shape). Half the change in each element's spin–orbit energy is Co +0.168, Ti +0.002, S −0.020. That splits what two elements cause together equally between them, and would add up to the first part if second order were exact.", "Orbital moments are means over a site's atoms, projected on orthogonalised (Löwdin) atomic orbitals, in second variation, and positive where parallel to the atom's spin.", "The dipolar part is summed over the spin density of the run without spin–orbit coupling. It leaves out each atom's field on itself, taking an atom to be all the points that lie nearest to it.", "In its projected form, r²SCAN sees the spin density only along the direction that is being tested, so a tilt of the spins away from that direction has no exchange field.", "The finest k-mesh has 1,536 points. The directions' energies are summed on it by tetrahedra, which have no smearing but converge more slowly with the k-mesh. The density, the spin and orbital moments and the elements' shares have a Gaussian smearing of 0.1 eV. The PAW data and the cutoff, of 561 eV, are the defaults of the DFT code."]}, "run_times": {"this_property": ["r²SCAN single point (14 atoms, 192 k-points, spin-polarised): 37 s on 8 vCPUs (Intel Xeon).", "NumPy and SciPy, dipolar sum over the spin density: 5 s on 8 vCPUs (Intel Xeon).", "r²SCAN single point with force-theorem magnetic anisotropy, continued from the converged state (14 atoms, 192 k-points, 1,536-point k-mesh for the non-self-consistent bands, spin-polarised): 7.6 min on 8 vCPUs (Intel Xeon).", "Together these used 66 vCPU-minutes."]}}